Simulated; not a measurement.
{"formula": "PaO2I", "space_group": "Cmcm", "property": "band gap", "method": {"name": "HSE06, without phonons or spin–orbit coupling, but for the values that name the coupling", "program": "dft", "known_error": "In our three tests on gaps that end in an empty f level, HSE06 without spin–orbit coupling lay 0 to 1.1 eV above the measured optical gap."}, "notes": ["HSE06's band edges were sought on its k-mesh, at points where the ground state's bands lie at or near their edges, and where its own levels pointed to a narrower gap. So a place that symmetry doesn't fix is usually taken from those bands, and is only rough.", "The change that spin–orbit coupling makes to the gap is from HSE06 made self-consistent with it.", "Coordinates of k are in the reciprocal axes of the conventional cell.", "The remaining notes are on the crystal's structure and ground state.", "Few compounds of Pa have been made, so a missing competing phase is likelier than usual."], "values": {"band_gap_eV": 2.72, "gap_type": "indirect", "valence_top_at": "near k = (0, 0.89, 0.34)", "conduction_bottom_at": "Γ", "least_direct_gap_eV": 2.8, "least_direct_gap_at": "Γ", "band_gap_with_spin_orbit_eV": 2.54, "least_direct_gap_with_spin_orbit_eV": 2.58}, "structure": {"cell": {"a": 4.172, "b": 22.058, "c": 4.097}, "sites": [["Pa", "4c", 0, 0.0707, 0.25], ["O", "4c", 0, 0.5712, 0.25], ["O", "4c", 0, 0.9666, 0.25], ["I", "4c", 0, 0.8186, 0.25]], "relaxed_in": "r²SCAN+rVV10", "starting_structure": "a guess, made by putting other elements into another crystal's structure, and relaxing or resizing it with learned potentials"}, "ground_state": {"method": "r²SCAN+rVV10", "program": "dft", "energy_above_hull_meV_per_atom": 0, "band_gap_eV": 1.73, "band_gap_with_spin_orbit_eV": 1.55, "magnetic_order": "none"}, "run_times": {"this_property": ["HSE06 single point with band energies, 2 runs (8 atoms): 41 s (20 k-points, bands at 3 k-points) and 83 s (60 k-points, bands at 6 k-points) on 16 vCPUs (AMD EPYC).", "HSE06+SOC single point with band energies (8 atoms, 20 k-points, bands at 3 k-points): 2.4 min on 16 vCPUs (AMD EPYC).", "Together these used 71 vCPU-minutes."]}}